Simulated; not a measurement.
{"formula": "SrAu4In4", "space_group": "P4_2/nmc", "property": "orbital make-up of the electronic states", "method": {"name": "r²SCAN, with Löwdin's projections of the states", "program": "our DFT code", "known_error": "In our tests on 61 crystals, our DFT code and VASP agreed within 0.05 eV on a centre and 1 point on a share nine times in ten, but another choice of orbitals often changes a share by 10 to 60% of itself, and typically moves a centre by 0.1 eV, or by 0.3 for an early metal's d and 0.7 for a metal's p."}, "notes": ["Our DFT code projects the states on free atoms' orbitals, made orthogonal by Löwdin's method, and our own script averages over energy, so counts and shares are approximate.", "A shell's centre is the mean energy of the middle 80% of its filled states, over all its element's atoms, and its marks are the means around their 10% and 90% points. Its count includes its share of the bonds, so a formally empty shell has one too.", "Energies are from the Fermi level, and states are counted down to −12 eV, or −17 for In 5s and In 5p. A shell may have gaps between its marks, so its centre is a mean and needn't be a level. Weight in a distant band can pull a mark far out, and the centre too.", "Densities of states are of both spins, and are converged to about 5%, except beside narrow peaks and in dips. Those at the Fermi level are averaged over about 0.1 eV, so beside a steep edge they take in its tail.", "The rest of the states lies in shells that aren't named, such as most elements' outer s, or in no orbital, as between the atoms. Most metals' empty p shells aren't projected on, so their neighbours' counts and shares take in part of that weight.", "The empty d shell of Sr is projected on for the shares, and not for the counts.", "The d shell of Sr is wide enough to take in part of the neighbours' states, so its weight at the Fermi level can be too high.", "These states are calculated without spin–orbit coupling, which would split Au 5d and In 5p."], "values": {"filled_shells": {"Au 5d": {"electrons_per_atom": 9.6, "centre_eV": -4.93, "lower_mark_eV": -6.0, "upper_mark_eV": -3.8}, "In 5s": {"electrons_per_atom": 1.3, "centre_eV": -5.63, "lower_mark_eV": -8.7, "upper_mark_eV": -1.2}, "In 5p": {"electrons_per_atom": 2.3, "centre_eV": -3.34, "lower_mark_eV": -7.2, "upper_mark_eV": -0.5}}, "states_at_the_fermi_level_per_eV_per_atom": 0.38, "mean_states_per_eV_per_atom_in_ranges_from_the_fermi_level": {"−1.5 to 0 eV": 0.36, "−0.3 to 0 eV": 0.4, "0 to 0.3 eV": 0.37, "0 to 1.5 eV": 0.32}, "shares_at_the_fermi_level_percent": {"In 5p": 50, "Sr 4d": 13, "In 5s": 12, "Au 5d": 9, "the rest": 15}, "states_at_the_fermi_level_per_eV_per_atom_of_its_element": {"Sr 4d": 0.46, "Au 5d": 0.075, "In 5s": 0.11, "In 5p": 0.43}}, "structure": {"origin_choice": 2, "cell": {"a": 6.906, "c": 9.133}, "sites": [["Sr", "2a", 0.75, 0.25, 0.75], ["Au", "8g", 0.25, 0.0462, 0.5721], ["In", "8g", 0.25, 0.0097, 0.874]], "relaxed_in": "r²SCAN", "starting_structure": "a calculated one from the Alexandria database"}, "ground_state": {"method": "r²SCAN", "program": "our DFT code", "energy_above_hull_meV_per_atom": 59, "magnetic_order": "none"}, "notes_on_the_results": {"notes": ["Within 1.5 eV of the Fermi level the density of states, per eV and atom and averaged over about 0.1 eV, is highest (0.42) at −0.25 eV. Within 1.5 eV of the Fermi level it is lowest (0.22) at +1.45 eV."]}, "run_times": {"this_property": ["Our DFT code, r²SCAN single point with density of states, 2 runs (18 atoms, 100 k-points, 800-point k-mesh for the density of states): 66 s to 1.7 min each on 16 vCPUs (Intel Xeon).", "Of these, the runs added for the analysis of the shells (methods run: r²SCAN) used 27 vCPU-minutes.", "Of these, the runs added for the analysis of the Fermi level (methods run: r²SCAN) used 18 vCPU-minutes.", "A calculation may also rest on runs that weren't added for it."]}}